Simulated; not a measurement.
{"formula": "Ag2ZnScF7", "space_group": "Imm2", "property": "Seebeck coefficient against doping and temperature", "of": {"carriers": "electrons"}, "method": {"name": "Boltzmann equation at a constant relaxation time, on HSE06's bands with spin–orbit coupling, as our own script fitted them to its levels and r²SCAN's", "program": "The DFT code and BoltzTraP2 26.3.1", "known_error": "In our only tests with gaps over 1 eV in r²SCAN, on three oxides and TiCoSb, whose gaps reach 2.2 eV, it fell short of all 14 measured coefficients, typically by a third."}, "notes": ["BoltzTraP2 interpolated the bands from 79 k-points that symmetry leaves distinct, and misses further points near the edges by about 1 meV.", "Each mass is that of one parabolic band with as many electrons and the same conductivity or Seebeck coefficient.", "The values without an axis are for grains of all orientations side by side.", "While one sign of carrier conducts, the coefficient depends on how the relaxation time changes with energy, and not on its length. The second set of values has scattering in proportion to the density of states, which in doped crystals missed measurements by more, nearly always falling short, and sometimes had the wrong sign.", "The highest power factor is sought among the dopings of 10¹⁷ to 10²¹ per cm³ that give the coefficient the carriers' own sign, and leave the Fermi level within 0.5 eV of the gap.", "Doping only moves the Fermi level in the static crystal's bands, which is crude at 10²¹ per cm³. Phonon drag and polarons are left out, and whether the crystal can be so doped or so heated isn't calculated.", "The remaining notes are on the crystal's structure and ground state.", "r²SCAN puts Cu's and Ag's filled d levels too high, so such a compound's gap is typically 1 to 2 eV too narrow, and can close."], "caution": "Some of these results are doubtful; see the notes after them.", "structure": {"cell": {"a": 7.445, "b": 10.61, "c": 7.785}, "sites": [["Ag", "4c", 0.2431, 0, 0], ["Ag", "4d", 0, 0.2635, 0.2146], ["Zn", "4c", 0.2477, 0, 0.4661], ["Sc", "4d", 0, 0.2485, 0.7186], ["F", "2a", 0, 0, 0.3762], ["F", "2b", 0, 0.5, 0.0489], ["F", "4d", 0, 0.1552, 0.948], ["F", "4d", 0, 0.3474, 0.4932], ["F", "8e", 0.1979, 0.133, 0.6458], ["F", "8e", 0.1999, 0.3663, 0.7857]], "relaxed_in": "r²SCAN", "starting_structure": "a calculated one from the Materials Cloud three-dimensional crystals database, as copied in the data set Massive Atomic Diversity"}, "values": {"net_doping_per_cm3": [1e+18, 1e+19, 1e+20, 1e+21], "seebeck_coefficient_microvolt_per_K": {"300 K": [-425, -232, -79, null], "600 K": [-515, -319, -140, null], "900 K": [-568, -371, -184, null]}, "seebeck_coefficient_with_scattering_by_density_of_states_microvolt_per_K": {"300 K": [-375, -188, -54, null], "600 K": [-467, -272, -102, null], "900 K": [-519, -322, -141, null]}, "seebeck_coefficient_by_axis_microvolt_per_K": {"a": {"300 K": [-425, -232, -80, null], "600 K": [-516, -319, -141, null], "900 K": [-569, -372, -185, null]}, "b": {"300 K": [-425, -232, -79, null], "600 K": [-515, -319, -140, null], "900 K": [-568, -371, -184, null]}, "c": {"300 K": [-424, -232, -79, null], "600 K": [-514, -318, -139, null], "900 K": [-567, -370, -182, null]}}, "conductivity_over_relaxation_time_1e18_per_ohm_m_s": {"300 K": [0.047, 0.47, 4.6, null], "600 K": [0.046, 0.46, 4.5, null], "900 K": [0.045, 0.45, 4.4, null]}, "conductivity_over_relaxation_time_by_axis_1e18_per_ohm_m_s": {"a": {"300 K": [0.048, 0.48, 4.7, null], "600 K": [0.047, 0.47, 4.6, null], "900 K": [0.046, 0.46, 4.5, null]}, "b": {"300 K": [0.047, 0.47, 4.6, null], "600 K": [0.046, 0.46, 4.5, null], "900 K": [0.045, 0.45, 4.4, null]}, "c": {"300 K": [0.047, 0.47, 4.6, null], "600 K": [0.046, 0.46, 4.5, null], "900 K": [0.045, 0.45, 4.4, null]}}, "fermi_level_above_the_conduction_band_bottom_eV": {"300 K": [-0.06, 0.0, 0.13, null], "600 K": [-0.18, -0.06, 0.11, null], "900 K": [-0.32, -0.14, 0.08, null]}, "conductivity_mass_in_electron_masses": {"300 K": [0.59, 0.6, 0.61, null], "600 K": [0.61, 0.61, 0.62, null], "900 K": [0.62, 0.62, 0.63, null]}, "seebeck_mass_in_electron_masses": {"300 K": [0.59, 0.59, 0.59, null], "600 K": [0.59, 0.59, 0.6, null], "900 K": [0.6, 0.6, 0.6, null]}, "highest_power_factor_over_relaxation_time_1e10_W_per_m_K2_s": {"300 K": 3.2, "600 K": 8.9, "900 K": 16}, "doping_at_that_power_factor_per_cm3": {"300 K": 4e+19, "600 K": 1e+20, "900 K": 2e+20}, "seebeck_coefficient_at_that_power_factor_microvolt_per_K": {"300 K": -129, "600 K": -132, "900 K": -136}, "gap_of_these_bands_eV": 3.9}, "ground_state": {"method": "r²SCAN", "program": "dft", "energy_above_hull_meV_per_atom": 12, "magnetic_order": "none"}, "notes_on_the_results": {"notes": ["The bands are r²SCAN's, corrected by a fit to HSE06's own levels at 36 k-points. Near the edges the fit misses a point that is left out of it by about 1 meV, on average.", "The bands have a gap of 3.90 eV, against a gap of 2.33 eV in r²SCAN with spin–orbit coupling.", "Within 0.3 eV of their bottom, the conduction bands have minima at Γ (one valley).", "A null Seebeck coefficient at one doping is where the Fermi level would lie over 0.5 eV beyond the gap, which wasn't calculated."]}, "run_times": {"this_property": ["r²SCAN+SOC single point with band energies, 4 runs (22 atoms, 3×3×3 k-mesh): from 20 s (bands at 6 k-points) to 82 s (bands at 71 k-points) on 16 vCPUs (AMD EPYC), summing to 2.8 min.", "Gaussian-process model of a hybrid's correction to the bands, 3 runs: 2 s each on 4 vCPUs (AMD EPYC), summing to 6 s.", "HSE06+SOC single point with band energies, 5 runs (22 atoms, 16 k-points, bands at 6 k-points, light settings): 1.9 to 2.7 min each on 32 vCPUs (AMD EPYC), summing to 11 min.", "BoltzTraP2, band interpolation and Boltzmann transport (22 atoms, 36 bands, 79 irreducible k-points): 9 s on 4 vCPUs (AMD EPYC).", "BoltzTraP2, band interpolation and search for valleys (22 atoms, 36 bands, 79 irreducible k-points): 3 s on 4 vCPUs (AMD EPYC).", "Together these used 6.5 vCPU-hours."]}}